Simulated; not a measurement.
{"formula": "Sr4La2Sb3O2", "space_group": "I4/mmm", "property": "electric field gradients and quadrupole couplings", "method": {"name": "r²SCAN+rVV10", "program": "dft", "known_error": "In our tests on 74 crystals, 83 quadrupole couplings of various elements lay typically 10% from the measured ones, and within 25% four times in five, though small ones can be far off."}, "notes": ["The gradients are for atoms at rest. Vzz is the tensor's principal value of largest size. A coupling is the size of eQVzz/h, for the isotope's tabulated quadrupole moment Q (Stone, IAEA, INDC(NDS)-0833, 2021). A site's number counts its element's sites in the structure's order.", "Spin–orbit coupling is left out, which can move the gradients at and beside Sb. In our tests it moved some heavy elements' by next to nothing, and Bi's in Bi₂Se₃ by over half."], "caution": "Some of these results are doubtful; see the notes after them.", "structure": {"cell": {"a": 4.917, "c": 26.419}, "sites": [["Sr", "8g", 0, 0.5, 0.0842], ["La", "4e", 0, 0, 0.3056], ["Sb", "2a", 0, 0, 0], ["Sb", "4e", 0, 0, 0.1785], ["O", "4e", 0, 0, 0.3931]], "relaxed_in": "r²SCAN+rVV10", "starting_structure": "a calculated one from the Alexandria database"}, "values": {"sites": {"Sr": {"Vzz_1e21_V_per_m2": 4.92, "asymmetry": 0.94, "isotope": "87Sr", "quadrupole_coupling_size_MHz": 36.3, "highest_NQR_line_MHz": 5.58}, "La": {"Vzz_1e21_V_per_m2": -18.0, "asymmetry": 0.0, "isotope": "139La", "quadrupole_coupling_size_MHz": 89.6, "highest_NQR_line_MHz": 19.2}, "Sb1": {"Vzz_1e21_V_per_m2": 1.32, "asymmetry": 0.0, "Vzz_axis": "along c", "isotope": "121Sb", "quadrupole_coupling_size_MHz": 17.3, "highest_NQR_line_MHz": 5.2}, "Sb2": {"Vzz_1e21_V_per_m2": -4.58, "asymmetry": 0.0, "Vzz_axis": "along c (towards a neighbouring La)", "isotope": "121Sb", "quadrupole_coupling_size_MHz": 60.1, "highest_NQR_line_MHz": 18.0}, "O": {"Vzz_1e21_V_per_m2": -0.9, "asymmetry": 0.0, "isotope": "17O", "quadrupole_coupling_size_MHz": 0.557, "highest_NQR_line_MHz": 0.167}}}, "ground_state": {"method": "r²SCAN+rVV10", "program": "dft", "energy_above_hull_meV_per_atom": 61, "magnetic_order": "none"}, "notes_on_the_results": {"notes": ["By Löwdin's projections, Sb1's p orbital along the axis of Vzz holds 1.30 electrons, and the two across it 1.36 each on average; Sb2's p orbital along the axis of Vzz holds 1.36 electrons, and the two across it 1.31 each on average. These counts move charge from anions to cations, so they compare only between sites with like neighbours, and to about 0.03 electron. In our tests an imbalance of under 0.2 electron followed the gradient poorly.", "At Sr, La and O, a coarser mesh of k-points may change the gradient by up to a quarter, or by 0.04 × 10²¹ V/m² where it is small.", "Where the asymmetry is near 1, Vzz's sign and axis say little."]}, "run_times": {"this_property": ["r²SCAN+rVV10 single point with electric field gradients (11 atoms, 675 k-points): 17 s on 16 vCPUs (Intel Xeon).", "r²SCAN+rVV10 single point with electric field gradients (11 atoms, 288 k-points): 40 s on 4 vCPUs (AMD EPYC).", "r²SCAN+rVV10 single point (11 atoms, 288 k-points): 48 s on 4 vCPUs (AMD EPYC).", "Together these used 10 vCPU-minutes."]}}